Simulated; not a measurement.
{"formula": "C17H15ClCuN2O2", "space_group": "P-1", "property": "effective masses", "method": {"name": "r²SCAN+rVV10 without spin–orbit coupling or phonons, as the bare bands' conductivity masses, averaged over each edge's carriers at 300 K", "program": "The DFT code and BoltzTraP2 26.3.1"}, "notes": ["A carrier's mass is the harmonic mean over directions.", "The distance to the next band is the least at one k-point, among the states within 0.1 eV of the edge.", "The moments are held in their order, which a real crystal may have lost at 300 K. Another order, even of nearly the same energy, can halve or double a heavy mass.", "Values are capped at 50 mₑ. A heavier mass is only rough, and the interpolation's noise can make it far too light.", "Coordinates of k are in the reciprocal axes of the conventional cell.", "The remaining notes are on the crystal's structure and ground state.", "r²SCAN binds monovalent Cu in oxides too weakly against divalent Cu and the metal, by about 0.1 eV for each Cu atom in our test against measurement. So it makes Cu₂O unstable against CuO and Cu, though the real one is stable. r²SCAN binds monovalent Cu in halides too weakly against divalent Cu and the metal, by 0.3 to 0.5 eV for each Cu atom in our tests against measurement. So it makes the real CuCl, CuBr and CuI unstable, and halides with less Cu too stable.", "Without a U, the gap in r²SCAN+rVV10 of a compound with moments on an open d shell can be several times too narrow.", "r²SCAN+rVV10 can choose the wrong magnetic order, or give one to a crystal that really has none."], "caution": "Some of these results are doubtful; see the notes after them.", "structure": {"cell": {"a": 7.307, "b": 8.948, "c": 11.867, "alpha": 85.41, "beta": 72.03, "gamma": 84.59}, "sites": [["N", "2i", 0.169, 0.407, 0.2914], ["N", "2i", 0.2639, 0.5691, 0.0894], ["H", "2i", 0.0104, 0.0005, 0.3159], ["H", "2i", 0.035, 0.1261, 0.4941], ["H", "2i", 0.0559, 0.0223, 0.0952], ["H", "2i", 0.1399, 0.179, 0.9043], ["H", "2i", 0.1344, 0.3838, 0.4709], ["H", "2i", 0.2584, 0.4182, 0.7929], ["H", "2i", 0.2747, 0.6159, 0.6202], ["H", "2i", 0.3187, 0.9873, 0.7937], ["H", "2i", 0.359, 0.6765, 0.8018], ["H", "2i", 0.3563, 0.7645, 0.9978], ["H", "2i", 0.3914, 0.7873, 0.6064], ["H", "2i", 0.4568, 0.1186, 0.2473], ["H", "2i", 0.4648, 0.9693, 0.8911], ["H", "2i", 0.4802, 0.9284, 0.423], ["H", "2i", 0.4734, 0.3824, 0.4456], ["Cu", "2i", 0.2457, 0.6198, 0.2553], ["C", "2i", 0.0539, 0.1148, 0.3096], ["C", "2i", 0.0676, 0.1822, 0.4067], ["C", "2i", 0.0971, 0.1366, 0.091], ["C", "2i", 0.1005, 0.1954, 0.1987], ["C", "2i", 0.1246, 0.3294, 0.3949], ["C", "2i", 0.1458, 0.2206, 0.9864], ["C", "2i", 0.1575, 0.3423, 0.1949], ["C", "2i", 0.2047, 0.3695, 0.9808], ["C", "2i", 0.2095, 0.4296, 0.0857], ["C", "2i", 0.2612, 0.4611, 0.8755], ["C", "2i", 0.3154, 0.603, 0.8808], ["C", "2i", 0.3145, 0.6538, 0.9898], ["C", "2i", 0.3631, 0.7158, 0.4441], ["C", "2i", 0.389, 0.6836, 0.5645], ["C", "2i", 0.4209, 0.8503, 0.381], ["C", "2i", 0.4372, 0.8807, 0.2611], ["C", "2i", 0.4662, 0.9803, 0.7988], ["O", "2i", 0.2949, 0.6114, 0.4059], ["O", "2i", 0.3816, 0.7997, 0.1963], ["Cl", "2i", 0.0843, 0.2552, 0.6938]], "relaxed_in": "r²SCAN+rVV10", "starting_structure": "a measured one from the Crystallography Open Database"}, "values": {"electron_mass_mₑ": "over 50", "electron_masses_by_direction_mₑ": {"along c": 30, "at 21° from [110]": "over 50", "at 21° from the normal to the bc plane": "over 50"}, "electron_density_of_states_mass_mₑ": 17, "effective_density_of_conduction_states_at_300_K_per_cm3": 1.7e+21, "conduction_bottom_at": "zone-boundary point k = (0.5, 0, 0)", "distance_to_the_next_conduction_band_of_its_spin_eV": 0.28, "hole_mass_mₑ": 4.0, "hole_masses_by_direction_mₑ": {"along a": 1.4, "at 3° from the normal to the ac plane": 47, "normal to the ab plane": "over 50"}, "hole_density_of_states_mass_mₑ": 5.8, "effective_density_of_valence_states_at_300_K_per_cm3": 3.5e+20, "valence_top_at": "zone-boundary point k = (0.5, 0, 0)", "distance_to_the_next_valence_band_of_its_spin_eV": 0.19}, "ground_state": {"method": "r²SCAN+rVV10", "program": "dft", "energy_above_hull_meV_per_atom": 193, "magnetic_order": "antiferromagnetic", "kind_of_order_is_decided_in_this_method": false}, "notes_on_the_results": {"notes": ["Electrons, whose edge lies at the zone-boundary point k = (0.5, 0, 0): 29.7 mₑ along c, 1800 at 21° from [110] and 11000 at 21° from the normal to the bc plane, with a harmonic mean of 87. Their density-of-states mass, with all bands and valleys, is 16.7 mₑ. At the edge's own wavevector, the next band of its spin lies 0.33 eV higher. Among the states within 0.1 eV of the edge, that vertical distance falls to about 0.28 eV.", "Holes, whose edge lies at the zone-boundary point k = (0.5, 0, 0): 1.37 mₑ along a, 46.8 at 3° from the normal to the ac plane and 480 normal to the ab plane, with a harmonic mean of 3.99. Their density-of-states mass, with all bands and valleys, is 5.76 mₑ. At the edge's own wavevector, the next band of its spin lies 0.25 eV lower. Among the states within 0.1 eV of the edge, that vertical distance falls to about 0.19 eV.", "HSE06 puts the conduction bottom at zone-boundary point k = (0.5, 0, 0.5), so the electrons' masses may differ from these.", "HSE06 puts the valence top at zone-boundary point k = (0.5, 0, 0.5), so the holes' masses may differ from these.", "The gap of these bands, 1.49 eV, is well under HSE06's, 2.83, but HSE06 can overstate the gaps of such compounds, so either may be the nearer.", "The remaining notes are on the crystal's structure and ground state.", "The magnetic order is undecided, since the lowest states are too close to rank with confidence."], "on_the_method": {"known_error": "We have no test on magnets or on crystals of molecules or on bands as narrow as its electrons' and holes', whose masses depend strongly on the functional, and whose real carriers often hop as small polarons."}}, "run_times": {"this_property": ["r²SCAN+rVV10 single point with band energies, 4 runs (76 atoms, 60 k-points, spin-polarised): from 4.4 min (bands at 46 k-points) to 18 min (bands at 320 k-points) on 16 vCPUs (Intel Xeon), summing to 48 min.", "BoltzTraP2, band interpolation and Boltzmann transport (76 atoms, 12 bands, 310 irreducible k-points): 3 s on 4 vCPUs (AMD EPYC).", "Together these used 13 vCPU-hours."]}}